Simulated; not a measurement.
{"formula": "Cu2MgSiTe3S", "space_group": "Cm", "property": "surface energy and band edges", "of": {"face": "(1 1 -1)", "terminations": ["half a plane of Mg, with S at 0.75 Å beneath it as cut", "half a plane of Mg, with Te at 0.72 Å beneath it as cut"]}, "method": {"name": "r²SCAN+rVV10 on a slab, with HSE06 for the band edges that are marked so", "program": "dft", "known_error": "In our tests on ten faces, ionisation energies were on average 0.4 eV off in HSE06 and 0.8 in r²SCAN, and up to 1.1 and 1.7 too low (MgO), and seven faces' affinities 0.3 and 0.4 eV off on average, and up to 0.9 and 1.2; the surface energy is untested."}, "notes": ["The cut leaves half of one plane on each side, and a face that ends in a whole plane can have very different values.", "The cut breaks 3.9 Mg–Te (2.78 to 2.82 Å), 2.6 Cu–S (2.28 Å), 2.6 Cu–Te (2.56 Å) and 1.3 Mg–S (2.48 Å) bonds per nm², for the two new faces together.", "The slab's two sides differ, so its energy and stress are their means, and any pair of numbers is in the order of the terminations.", "The slab is bare and stoichiometric. A learned potential (PET-OMat) chose its cut and starting positions, from which r²SCAN+rVV10 relaxed it, with its middle held. A reconstruction may have been missed.", "The values leave out spin–orbit coupling.", "The remaining notes are on the crystal's structure and ground state.", "r²SCAN+rVV10 puts Cu's and Ag's filled d levels too high, so such a compound's gap is typically 0.6 to 1.1 eV too narrow, and can close."], "caution": "Some of these results are doubtful; see the notes after them.", "values": {"mean_surface_energy_J_per_m2": 0.57, "ionisation_energy_eV": [5.49, 4.87], "electron_affinity_eV": [4.31, 3.69], "ionisation_energy_hse06_eV": [5.95, 5.25], "electron_affinity_hse06_eV": [4.23, 3.53], "mean_tensile_surface_stress_averaged_over_directions_N_per_m": -0.3, "outer_atoms_move_out_from_slab_middle_A": [{"Mg": -2.09}, {"Mg": -1.63}]}, "structure": {"cell": {"a": 8.384, "b": 8.391, "c": 6.968, "beta": 125.8}, "sites": [["Cu", "4b", 0, 0.225, 0], ["Mg", "2a", 0.4545, 0, 0.4455], ["Si", "2a", 0.0048, 0, 0.4664], ["Te", "2a", 0.6314, 0, 0.2041], ["Te", "4b", 0.1253, 0.2365, 0.7413], ["S", "2a", 0.0916, 0, 0.2256]], "relaxed_in": "r²SCAN+rVV10", "starting_structure": "a calculated one from the Open Quantum Materials Database", "slab": {"atoms": 64, "thickness_A": 20.9, "surface_cell": {"a": 7.04, "b": 11.04, "gamma": 101.4}}}, "ground_state": {"method": "r²SCAN+rVV10", "program": "dft", "energy_above_hull_meV_per_atom": 87, "magnetic_order": "none"}, "notes_on_the_results": {"notes": ["Relaxing moves Mg atoms by up to 2.3 Å, so the values are of a face that has rearranged, and may no longer end as it was cut.", "Another cut of this face gives 0.6 J/m², as the mean of its two sides."]}, "run_times": {"this_property": ["The learned potential PET-OMat, first guess at the structure, which DFT may not use (8 atoms): 10 s on 4 vCPUs (Intel Xeon).", "The learned potential PET-OMat, screening and relaxations of candidate slabs, 3 runs (at most 128 atoms): from 64 s (1 face) to 3.0 min (13 faces) on 16 vCPUs, summing to 5.2 min.", "r²SCAN+rVV10 single point, 18 runs: from 6 s (24 atoms, 9 k-points, cell with vacuum) to 5.9 min (64 atoms, 40 k-points, cell with vacuum) on 16 vCPUs, summing to 21 min.", "r²SCAN+rVV10 single point, 4 runs: from 16 s (8 atoms, 60 k-points) to 32 s (16 atoms, 40 k-points) on 4 vCPUs (Intel Xeon), summing to 97 s.", "r²SCAN+rVV10 single point, 2 runs: 10 s (8 atoms, 80 k-points) and 15 s (16 atoms, 30 k-points) on 4 vCPUs (AMD EPYC).", "r²SCAN+rVV10 single point (24 atoms, 16 k-points, cell with vacuum): 18 s on 16 vCPUs (AMD EPYC).", "r²SCAN+rVV10 single point (48 atoms, 6 k-points, cell with vacuum): 4 s on one H100 GPU.", "r²SCAN+rVV10 relaxation in a fixed cell (24 atoms, 9 k-points, cell with vacuum, 6 steps): 54 s on 4 vCPUs (AMD EPYC 9R45).", "r²SCAN+rVV10 relaxation in a fixed cell (48 atoms, 6 k-points, cell with vacuum, 6 steps): 6 s on one H100 GPU.", "r²SCAN+rVV10 relaxation in a fixed cell, 6 runs (cell with vacuum): from 19 s (24 atoms, 9 k-points, 8 steps) to 2.2 min (64 atoms, 6 k-points, 6 steps) on 16 vCPUs, summing to 7.5 min.", "r²SCAN+rVV10 single point with band energies, 4 runs (cell with vacuum): from 40 s (32 atoms, 16 k-points, bands at 38 k-points) to 4.4 min (64 atoms, 6 k-points, bands at 17 k-points) on 16 vCPUs, summing to 9.7 min.", "r²SCAN+rVV10 single point with band energies, 2 runs (8 atoms, bands at 1 k-point): 9 s (32 k-points) and 14 s (75 k-points) on 4 vCPUs (Intel Xeon).", "HSE06 single point with band energies (8 atoms, 75 k-points, bands at 5 k-points): 39 s on 16 vCPUs (AMD EPYC).", "HSE06 single point, 4 runs (cell with vacuum): from 45 s (24 atoms, 6 k-points) to 2.7 min (48 atoms, 4 k-points) on 16 vCPUs, summing to 5.5 min.", "Together these used 14 vCPU-hours and 10 s of an H100.", "These runs were for 5 cuts of its faces together."]}}